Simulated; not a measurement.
{"material": "TiAl(101) on Al-ended V₂AlC(0001) (211 MAX structure)", "family": "metal films on conducting carbides and nitrides", "design": {"metal": "TiAl(101)", "substrate": "V2AlC(0001):Al"}, "interface": "TiAl(101) on Al-ended V₂AlC(0001) (211 MAX structure)", "metal_structure": "L1₀", "model": "A clean film on a clean face, at 0 K. It is strained to a common cell with at least six of its atoms to a layer, and never to a smaller one or a multiple of that, even where the two lattices match, so it usually meets the face at many different sites. The work of adhesion is the work to part them, or twice the metal's surface energy if that is less. The contact angle follows from it by the Young–Dupré equation.", "method": "r²SCAN+rVV10 with PAW at 450 eV, in the DFT code. The learned potential PET-MAD searched for the face's reconstruction and the film's placing, and DFT relaxed the lowest that it found, with the ceramic's lower half held and the film's outer layers rigid. There is no dipole correction. Each material's crystal and surface energy, and an insulator's band edges, were calculated once beforehand, and aren't among this design's timed runs.", "check_against_measurements": {"summary": "The work of adhesion was compared with published wetting, mostly read at second hand (Samsonov 1980, Xiao 1996, Nicholas 1998, Frage 2002, and others). Nearly all is of liquid drops, whose works were divided by 0.78, the median ratio of the liquids' measured tensions to the calculated surface energies. Only six pairs on these crystals were scored, too few for a verdict. Changes between Ag, Cu, Co and Ni on TiN were 0.89 J/m² off, against 1.68 for predicting none. The one change of substrate was 2.7 J/m² off, against a single doubtful angle for Co on ZrN, so the least change is supported only for a change of metal. On TiN and TiC, Ag, Cu, Co and Sn came out 0.5 to 1.2 J/m² too high. Pairs that reacted in the laboratory or were disputed were left out, though some are allowed here, such as Co on TiC. The angle was not scored, and the height is unchecked. Those six are all on the rock salt structure. Two that were found later, Cu on Mo₂C and Ag on Ti₂SnC, were missed by 0.1 and 0.2 J/m². The second was calculated to wet fully, so its value is just twice silver's surface energy. The other structures are unchecked, as are films of Sb, Bi and compounds.", "properties": {"work of adhesion": {"bar": "missed, with an error in a change of 1.30 J/m² where at most 0.45 was allowed, on 4 independent changes where 8 were needed", "least_change_taken_as_resolved": "1.5 J/m²"}}}, "warnings": ["This face's ending names its highest atoms, or an ionic crystal's highest cation, which needn't make up its whole outer plane.", "The film is perfectly ordered, and none of its elements is let gather at a face. Its contact angle is only formal."], "work_of_adhesion_J_per_m2": 3.11, "work_to_part_J_per_m2": 3.11, "work_to_part_before_sides_relax_J_per_m2": 3.28, "work_to_part_by_PET_MAD_J_per_m2": 2.73, "given_back_as_sides_relax_J_per_m2": {"film": 0.1, "ceramic": 0.06}, "contact_angle_degrees": 59, "metal_surface_energy_J_per_m2": 2.05, "ceramic_surface_energy_mean_of_both_faces_J_per_m2": 2.72, "first_layer_above_highest_ceramic_atom_angstrom": 2.35, "first_layer_to_nearest_ceramic_atom": {"Al–Al": {"least_angstrom": 2.61, "mean_angstrom": 2.69, "film_atoms": 7, "film_atoms_near_the_least": 7, "near_means_within_angstrom": 0.35}, "Al–V": {"least_angstrom": 4.51, "mean_angstrom": 4.68, "film_atoms": 7, "film_atoms_near_the_least": 7, "near_means_within_angstrom": 0.35}, "Al–C": {"least_angstrom": 5.68, "mean_angstrom": 5.79, "film_atoms": 7, "film_atoms_near_the_least": 7, "near_means_within_angstrom": 0.35}, "Ti–Al": {"least_angstrom": 2.63, "mean_angstrom": 2.72, "film_atoms": 7, "film_atoms_near_the_least": 7, "near_means_within_angstrom": 0.35}, "Ti–V": {"least_angstrom": 4.56, "mean_angstrom": 4.64, "film_atoms": 7, "film_atoms_near_the_least": 7, "near_means_within_angstrom": 0.35}, "Ti–C": {"least_angstrom": 5.67, "mean_angstrom": 5.77, "film_atoms": 7, "film_atoms_near_the_least": 7, "near_means_within_angstrom": 0.35}}, "in_the_top_angstrom_of_a_cell_of_the_bare_face": "1 Al", "area_angstrom2": 100.6, "film_principal_strains": [0.0263, 0.0112], "angle_as_laid_between_film_shortest_in_plane_bond_and_face_shortest_repeat_degrees": 21.8, "k_mesh": [3, 2, 1], "crystals": ["V₂AlC is indexed in P63/mmc, with a = 2.880 Å, c = 13.098 Å, as DFT relaxed it. It started from the Materials Project's entry mp-1025497, which PET-MAD relaxed first.", "TiAl is indexed in P4/mmm, with a = 2.806 Å, c = 4.057 Å, as DFT relaxed it. It started from the Materials Project's entry mp-1953, which PET-MAD relaxed first."], "structure_relaxed_by_PET_MAD": {"cell_angstrom": [[5.76, 4.988, 0.0], [-8.64, 9.977, 0.0], [0.0, 0.0, 31.242]], "elements": ["Al", "Al", "Al", "Al", "Al", "Al", "Al", "Al", "Al", "Al", "Al", "Al", "Al", "Al", "V", "V", "V", "V", "V", "V", "V", "V", "V", "V", "V", "V", "V", "V", "C", "C", "C", "C", "C", "C", "C", "C", "C", "C", "C", "C", "C", "C", "V", "V", "V", "V", "V", "V", "V", "V", "V", "V", "V", "V", "V", "V", "Al", "Al", "Al", "Al", "Al", "Al", "Al", "Al", "Al", "Al", "Al", "Al", "Al", "Al", "V", "V", "V", "V", "V", "V", "V", "V", "V", "V", "V", "V", "V", "V", "C", "C", "C", "C", "C", "C", "C", "C", "C", "C", "C", "C", "C", "C", "V", "V", "V", "V", "V", "V", "V", "V", "V", "V", "V", "V", "V", "V", "Ti", "Ti", "Ti", "Ti", "Ti", "Ti", "Ti", "Al", "Al", "Al", "Al", "Al", "Al", "Al", "Ti", "Ti", "Ti", "Ti", "Ti", "Ti", "Ti", "Al", "Al", "Al", "Al", "Al", "Al", "Al", "Ti", "Ti", "Ti", "Ti", "Ti", "Ti", "Ti", "Al", "Al", "Al", "Al", "Al", "Al", "Al", "Ti", "Ti", "Ti", "Ti", "Ti", "Ti", "Ti", "Al", "Al", "Al", "Al", "Al", "Al", "Al"], "positions_angstrom": [[-5.82, 8.207, 16.472], [-4.311, 10.747, 16.483], [-4.377, 5.831, 16.465], [-2.789, 8.316, 16.458], [-1.372, 10.711, 16.519], [-2.85, 3.322, 16.458], [-1.528, 5.814, 16.3], [0.045, 8.189, 16.392], [4.387, 5.975, 16.451], [-0.076, 3.414, 16.441], [1.364, 5.758, 16.443], [-3.084, 13.32, 16.491], [-7.008, 10.756, 16.5], [2.835, 3.42, 16.463], [-4.318, 9.127, 14.314], [-2.875, 11.632, 14.344], [-2.905, 6.649, 14.289], [-1.421, 9.126, 14.286], [-0.003, 11.619, 14.29], [-1.461, 4.145, 14.229], [-0.008, 6.632, 14.233], [1.456, 9.138, 14.301], [0.016, 1.68, 14.302], [1.419, 4.162, 14.295], [2.855, 6.664, 14.279], [-7.214, 9.14, 14.327], [-5.746, 11.658, 14.297], [4.307, 4.193, 14.278], [-5.762, 9.975, 13.191], [-4.312, 12.478, 13.178], [-4.334, 7.48, 13.155], [-2.882, 9.972, 13.188], [-1.446, 12.469, 13.184], [-2.894, 4.99, 13.131], [-1.453, 7.476, 13.134], [-0.0, 9.968, 13.151], [-1.443, 2.482, 13.14], [-0.009, 4.979, 13.116], [1.43, 7.483, 13.131], [5.762, 4.995, 13.172], [1.446, 2.497, 13.16], [2.868, 4.993, 13.149], [-5.771, 8.32, 12.047], [-4.317, 10.806, 12.054], [-4.333, 5.817, 12.023], [-2.894, 8.319, 12.034], [-1.456, 10.811, 12.043], [-2.89, 3.317, 12.009], [-1.455, 5.819, 12.005], [-0.004, 8.318, 12.017], [4.324, 5.817, 12.029], [0.005, 3.31, 12.016], [1.442, 5.809, 12.011], [-2.879, 13.296, 12.051], [-7.194, 10.8, 12.047], [2.883, 3.321, 12.032], [-4.32, 9.145, 9.853], [-2.88, 11.639, 9.853], [-2.88, 6.651, 9.853], [-1.44, 9.145, 9.853], [-5.76, 6.651, 9.853], [-1.44, 4.157, 9.853], [0.0, 6.651, 9.853], [1.44, 9.145, 9.853], [0.0, 1.663, 9.853], [1.44, 4.157, 9.853], [2.88, 6.651, 9.853], [-7.2, 9.145, 9.853], [-5.76, 11.639, 9.853], [4.32, 4.157, 9.853], [-5.762, 8.315, 7.694], [-4.322, 10.81, 7.694], [-4.322, 5.821, 7.694], [-2.882, 8.315, 7.694], [-1.442, 10.81, 7.694], [2.878, 8.315, 7.694], [-1.442, 5.821, 7.694], [-0.002, 8.315, 7.694], [4.318, 5.821, 7.694], [-0.002, 3.327, 7.694], [1.438, 5.821, 7.694], [-2.882, 13.304, 7.694], [-7.202, 10.81, 7.694], [2.878, 3.327, 7.694], [-5.762, 9.979, 6.545], [-4.322, 12.473, 6.545], [-4.322, 7.484, 6.545], [-2.882, 9.979, 6.545], [-1.442, 12.473, 6.545], [-2.882, 4.99, 6.545], [-1.442, 7.484, 6.545], [-0.002, 9.979, 6.545], [-1.442, 2.496, 6.545], [-0.002, 4.99, 6.545], [1.438, 7.484, 6.545], [5.758, 4.99, 6.545], [1.438, 2.496, 6.545], [2.878, 4.99, 6.545], [-4.322, 9.148, 5.5], [-2.882, 11.642, 5.5], [-2.882, 6.653, 5.5], [-1.442, 9.148, 5.5], [-0.002, 11.642, 5.5], [-1.442, 4.159, 5.5], [-0.002, 6.653, 5.5], [1.438, 9.148, 5.5], [-0.002, 1.665, 5.5], [1.438, 4.159, 5.5], [2.878, 6.653, 5.5], [-7.202, 9.148, 5.5], [-5.762, 11.642, 5.5], [4.318, 4.159, 5.5], [-1.385, 2.89, 18.83], [-0.796, 5.815, 18.796], [-0.716, 8.732, 18.857], [-5.495, 9.394, 18.848], [-0.099, 11.507, 18.852], [-5.112, 12.126, 18.796], [-4.684, 14.876, 18.842], [1.746, 6.937, 18.824], [2.155, 9.698, 18.814], [-3.232, 7.482, 18.896], [-2.353, 13.239, 18.984], [-2.842, 10.47, 18.842], [-7.844, 11.096, 18.946], [1.296, 3.942, 18.796], [1.028, 8.407, 21.089], [-4.314, 6.249, 21.144], [-3.884, 9.1, 21.109], [-3.099, 14.803, 21.162], [-3.512, 11.951, 21.136], [0.208, 2.704, 21.127], [0.646, 5.546, 21.102], [3.298, 6.613, 21.108], [-2.039, 4.492, 21.1], [-1.628, 7.318, 21.128], [-0.801, 13.032, 21.157], [-1.236, 10.202, 21.144], [-6.176, 10.882, 21.143], [-5.763, 13.716, 21.128], [2.632, 8.164, 23.434], [-2.716, 6.026, 23.434], [-2.304, 8.877, 23.434], [-7.242, 9.59, 23.434], [-1.893, 11.727, 23.434], [-6.83, 12.44, 23.434], [2.221, 5.314, 23.434], [4.895, 6.383, 23.434], [-0.453, 4.245, 23.434], [-0.042, 7.095, 23.434], [-4.979, 7.808, 23.434], [0.37, 9.946, 23.434], [-4.568, 10.658, 23.434], [-4.156, 13.509, 23.434], [-1.53, 2.945, 25.742], [-1.118, 5.796, 25.742], [-0.707, 8.646, 25.742], [-5.644, 9.359, 25.742], [-0.295, 11.497, 25.742], [-5.232, 12.209, 25.742], [-4.821, 15.06, 25.742], [1.556, 6.865, 25.742], [1.967, 9.715, 25.742], [-3.381, 7.577, 25.742], [-2.558, 13.278, 25.742], [-2.97, 10.428, 25.742], [-7.907, 11.14, 25.742], [1.144, 4.014, 25.742]]}, "structure_relaxed_by_DFT": {"cell_angstrom": [[5.76, 4.988, 0.0], [-8.64, 9.977, 0.0], [0.0, 0.0, 31.242]], "elements": ["Al", "Al", "Al", "Al", "Al", "Al", "Al", "Al", "Al", "Al", "Al", "Al", "Al", "Al", "V", "V", "V", "V", "V", "V", "V", "V", "V", "V", "V", "V", "V", "V", "C", "C", "C", "C", "C", "C", "C", "C", "C", "C", "C", "C", "C", "C", "V", "V", "V", "V", "V", "V", "V", "V", "V", "V", "V", "V", "V", "V", "Al", "Al", "Al", "Al", "Al", "Al", "Al", "Al", "Al", "Al", "Al", "Al", "Al", "Al", "V", "V", "V", "V", "V", "V", "V", "V", "V", "V", "V", "V", "V", "V", "C", "C", "C", "C", "C", "C", "C", "C", "C", "C", "C", "C", "C", "C", "V", "V", "V", "V", "V", "V", "V", "V", "V", "V", "V", "V", "V", "V", "Ti", "Ti", "Ti", "Ti", "Ti", "Ti", "Ti", "Al", "Al", "Al", "Al", "Al", "Al", "Al", "Ti", "Ti", "Ti", "Ti", "Ti", "Ti", "Ti", "Al", "Al", "Al", "Al", "Al", "Al", "Al", "Ti", "Ti", "Ti", "Ti", "Ti", "Ti", "Ti", "Al", "Al", "Al", "Al", "Al", "Al", "Al", "Ti", "Ti", "Ti", "Ti", "Ti", "Ti", "Ti", "Al", "Al", "Al", "Al", "Al", "Al", "Al"], "positions_angstrom": [[-5.852, 8.199, 16.421], [-4.308, 10.755, 16.425], [-4.392, 5.792, 16.419], [-2.836, 8.295, 16.411], [-1.399, 10.698, 16.466], [-2.851, 3.324, 16.404], [-1.545, 5.793, 16.284], [0.059, 8.156, 16.356], [4.391, 6.007, 16.414], [-0.05, 3.409, 16.364], [1.392, 5.763, 16.376], [-3.046, 13.34, 16.402], [-7.028, 10.774, 16.42], [2.86, 3.452, 16.404], [-4.332, 9.141, 14.273], [-2.874, 11.634, 14.301], [-2.906, 6.653, 14.255], [-1.43, 9.123, 14.26], [-0.017, 11.622, 14.257], [-1.448, 4.146, 14.198], [-0.017, 6.625, 14.203], [1.443, 9.131, 14.259], [0.023, 1.661, 14.252], [1.426, 4.155, 14.245], [2.864, 6.647, 14.24], [-7.213, 9.15, 14.282], [-5.738, 11.668, 14.264], [4.306, 4.189, 14.24], [-5.762, 9.981, 13.156], [-4.307, 12.48, 13.147], [-4.34, 7.482, 13.138], [-2.884, 9.972, 13.16], [-1.448, 12.471, 13.153], [-2.895, 4.988, 13.12], [-1.458, 7.473, 13.119], [-0.005, 9.964, 13.135], [-1.44, 2.478, 13.122], [-0.008, 4.974, 13.094], [1.429, 7.479, 13.118], [5.764, 4.993, 13.132], [1.45, 2.495, 13.127], [2.869, 4.991, 13.118], [-5.772, 8.316, 12.015], [-4.319, 10.811, 12.02], [-4.335, 5.819, 12.005], [-2.896, 8.316, 12.01], [-1.45, 10.806, 12.018], [-2.89, 3.317, 11.988], [-1.457, 5.817, 11.983], [-0.011, 8.313, 11.996], [4.321, 5.817, 11.994], [0.001, 3.312, 11.986], [1.437, 5.814, 11.986], [-2.879, 13.301, 12.017], [-7.191, 10.806, 12.01], [2.883, 3.323, 12.001], [-4.32, 9.145, 9.853], [-2.88, 11.639, 9.853], [-2.88, 6.651, 9.853], [-1.44, 9.145, 9.853], [-5.76, 6.651, 9.853], [-1.44, 4.157, 9.853], [0.0, 6.651, 9.853], [1.44, 9.145, 9.853], [0.0, 1.663, 9.853], [1.44, 4.157, 9.853], [2.88, 6.651, 9.853], [-7.2, 9.145, 9.853], [-5.76, 11.639, 9.853], [4.32, 4.157, 9.853], [-5.762, 8.315, 7.694], [-4.322, 10.81, 7.694], [-4.322, 5.821, 7.694], [-2.882, 8.315, 7.694], [-1.442, 10.81, 7.694], [2.878, 8.315, 7.694], [-1.442, 5.821, 7.694], [-0.002, 8.315, 7.694], [4.318, 5.821, 7.694], [-0.002, 3.327, 7.694], [1.438, 5.821, 7.694], [-2.882, 13.304, 7.694], [-7.202, 10.81, 7.694], [2.878, 3.327, 7.694], [-5.762, 9.979, 6.545], [-4.322, 12.473, 6.545], [-4.322, 7.484, 6.545], [-2.882, 9.979, 6.545], [-1.442, 12.473, 6.545], [-2.882, 4.99, 6.545], [-1.442, 7.484, 6.545], [-0.002, 9.979, 6.545], [-1.442, 2.496, 6.545], [-0.002, 4.99, 6.545], [1.438, 7.484, 6.545], [5.758, 4.99, 6.545], [1.438, 2.496, 6.545], [2.878, 4.99, 6.545], [-4.322, 9.148, 5.5], [-2.882, 11.642, 5.5], [-2.882, 6.653, 5.5], [-1.442, 9.148, 5.5], [-0.002, 11.642, 5.5], [-1.442, 4.159, 5.5], [-0.002, 6.653, 5.5], [1.438, 9.148, 5.5], [-0.002, 1.665, 5.5], [1.438, 4.159, 5.5], [2.878, 6.653, 5.5], [-7.202, 9.148, 5.5], [-5.762, 11.642, 5.5], [4.318, 4.159, 5.5], [-1.371, 2.925, 18.774], [-0.732, 5.878, 18.778], [-0.708, 8.759, 18.826], [-5.436, 9.383, 18.806], [-0.078, 11.511, 18.813], [-5.148, 12.114, 18.782], [-4.665, 14.849, 18.816], [1.786, 6.948, 18.784], [2.179, 9.72, 18.794], [-3.215, 7.496, 18.885], [-2.349, 13.245, 18.915], [-2.84, 10.482, 18.818], [-7.84, 11.066, 18.886], [1.29, 3.938, 18.745], [1.055, 8.402, 21.044], [-4.313, 6.257, 21.122], [-3.866, 9.109, 21.085], [-3.079, 14.799, 21.127], [-3.493, 11.965, 21.091], [0.229, 2.694, 21.07], [0.669, 5.542, 21.063], [3.324, 6.608, 21.048], [-2.015, 4.495, 21.045], [-1.609, 7.324, 21.078], [-0.794, 13.03, 21.099], [-1.218, 10.205, 21.094], [-6.167, 10.88, 21.09], [-5.748, 13.713, 21.081], [2.633, 8.165, 23.37], [-2.716, 6.027, 23.37], [-2.304, 8.878, 23.37], [-7.242, 9.59, 23.37], [-1.893, 11.728, 23.37], [-6.83, 12.441, 23.37], [2.221, 5.315, 23.37], [4.895, 6.384, 23.37], [-0.453, 4.246, 23.37], [-0.042, 7.096, 23.37], [-4.979, 7.809, 23.37], [0.37, 9.947, 23.37], [-4.567, 10.659, 23.37], [-4.156, 13.51, 23.37], [-1.53, 2.946, 25.678], [-1.118, 5.797, 25.678], [-0.707, 8.647, 25.678], [-5.644, 9.36, 25.678], [-0.295, 11.498, 25.678], [-5.232, 12.21, 25.678], [-4.821, 15.061, 25.678], [1.556, 6.866, 25.678], [1.968, 9.716, 25.678], [-3.381, 7.578, 25.678], [-2.558, 13.279, 25.678], [-2.97, 10.429, 25.678], [-7.907, 11.141, 25.678], [1.145, 4.015, 25.678]]}, "run_times": ["search of a film's placings with PET-MAD (168 atoms): 88 s on 16 vCPUs (AMD EPYC).", "r²SCAN+rVV10 relaxation of a slab, 5 runs (56 to 168 atoms): 32 to 247 s each on 16 vCPUs (AMD EPYC, Intel Xeon)."]}